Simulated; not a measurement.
{"film": "amorphous InGaZnO₄", "defect": "one added H", "method": "Plane-wave PAW DFT in VASP 6.6.1, with the potentials In_d, Ga_d_GW, Zn, O and H, at 450 eV, in a periodic amorphous cell of about 72 metal atoms, made self-consistent at the one k-point (¼, ¼, ¼). Each run begins with a rough one in PBEsol, which in a charged cell gives a BRMIX warning, as it starts from neutral atoms. Every run is a single point at a structure that r²SCAN relaxed in our DFT code, in a cell that a learned potential had quenched. A defect's structure is a minimum from a search about one site. It needn't be the lowest there, nor its charge the stable one. The cell has one defect for about 100 O, and a uniform background cancels any charge. Its O are matched to the perfect film's by the least movement, which also names any vacant site, and a distance from the defect is from the nearest of that site and its H. The O K edge is the absorption of X-rays by one O's 1s electron, in the dipole approximation, as the mean of three polarisations. The cell is made self-consistent, without spin, with a whole 1s electron or half of one taken from that O and from the cell, in the meta-GGA r²SCAN or LAK. With that density held, the empty levels are found at four special k-points. A line's energy is its level, plus the cost in total energy of the whole hole in the same functional, plus one constant for each method, which puts crystalline ZnO's highest peak at 537.6 eV, the median of seven published spectra, which span 1.1 eV. Lines are Gaussians, 1 eV wide at half height, and there are no vibrations or excitations of a second electron. Everything is for 528 to 548 eV. The edge is where the cross-section first reaches 0.25 Mb, the mean energy is weighted by it, and a peak is a maximum that stands out by 3% of the highest. An initial-state shift is the depth of r²SCAN's 1s level with no hole, less the mean in the perfect cell. For that, the levels of the half of the atoms that lie furthest from the defect are aligned with the perfect cell's. The O is the hydroxyl's, or at a vacancy the one within 4 Å whose level the vacancy changes most, up or down. It's compared with the O at the same site of the perfect film. A film's spectrum would be the mean over all its O. The initial-state shifts aren't corrected for the charged defect's periodic images or background. In, Ga and Zn count as bonded to O within 2.65, 2.35 and 2.5 Å, and to H within 2.45, 2.2 and 2.25, and H to O within 1.3.", "film's_making": "The film is modelled by 8 cubic, periodic and stoichiometric cells of 168 atoms, with no surface and no hydrogen of their own. A learned potential cooled each from a melt, at 10 K/ps from 1,900 to 700 K, at no pressure. r²SCAN relaxed the cells to zero pressure, though a cube keeps a shear stress of about 1 GPa, and aged them: it put a vacancy (neutral, and +2) or a proton at each O, or a hydride beside each metal atom, relaxed, undid that and relaxed again, and kept any form that was over 0.04 eV lower with no O–O or metal–metal bond. A wider search can still find lower ones. A sputtered or ALD film isn't made so, and its structure may differ.", "known_errors": "At three sites in r²SCAN with a whole hole, a 3×3×3 mesh in place of the four k-points changed the cross-section by 1% on average, and moved the edge and peaks by at most 0.1 eV, though a faint peak can come or go. No larger cell was tried, and no second code has repeated a spectrum.", "lab_check": "Six measured peaks of crystalline β-Ga₂O₃, In₂O₃ and Mg(OH)₂ were compared with our nearest ones. On the scale that we had fixed beforehand, from the highest peaks of ZnO and MgO, r²SCAN's with a whole hole were 1.0 eV off on average, or 30% of the peaks' spacing, which misses our bar of 15%. That matched different peaks of MgO, so after seeing the spectra we set the scale here on ZnO alone. On it the miss is 0.5 eV (15%) with a whole hole in either functional, which is no fresh test. Half a hole does as well on the oxides, but gives no separate first peak in the hydroxide. The heights weren't checked, and we found no measured spectrum of a film like these or of a defect.", "series": "O K edges: added H atoms in amorphous InGaZnO₄", "cell": {"name": "cell 4, site 130", "atoms_with_no_defect": "In24 Ga24 Zn24 O96", "side_Å": 12.96, "film's_density_g/cm³": 5.84}, "charge": "+1", "hydrogen_is": "a hydroxyl", "atoms_within_4_Å_of_the_defect_or_described_below,_by_their_numbers_in_this_cell,_xyz_in_Å": "H 168: 0.00 0.00 0.00; O 130: 0.46 -0.77 -0.43; O 83: -0.94 1.37 0.39; O 155: -1.87 -1.50 0.66; Ga 29: -0.84 -2.27 -0.71; Zn 70: 2.43 -0.74 -0.18; Zn 59: 0.43 -0.36 -2.64; Ga 32: -1.02 2.22 -1.23; O 96: 0.13 0.22 2.81; Ga 25: -1.28 -0.93 2.35; In 21: -2.87 0.44 0.30; Zn 66: -0.32 2.12 2.02; O 140: -2.27 0.98 -1.85; O 107: 2.28 -0.26 -2.26; O 120: -0.81 -1.86 -2.54; O 85: 0.57 2.80 -1.90; O 118: 2.72 -1.43 1.88; O 166: 3.56 0.77 0.33; O 160: -0.08 -3.65 0.26; O 91: -2.70 0.23 2.52; Ga 47: 1.76 -0.66 3.27; O 146: 1.03 3.46 1.56", "about_this_form": ["The film doesn't go back once this defect is undone, so its changes include a lasting rearrangement."], "O": "atom 130", "is": "a hydroxyl's O", "neighbours_(and_how_many_O_each_metal_has)": "Zn at 1.99 Å (5 O), Ga at 2.01 Å (5 O), Zn at 2.25 Å (4 O); H at 0.989 Å", "from_the_defect_Å": 0.99, "in_the_perfect_film": "Ga at 1.93 Å (4 O), Zn at 1.95 Å (5 O), Ga at 1.97 Å (5 O)", "moved_from_there_Å": 1.11, "initial-state_shift_in_r²SCAN_eV": 0.42, "of_which_the_change_from_the_perfect_film_eV": 0.98, "absorption_in_the_perfect_film": {"cross-section_in_Mb_at_every_0.5_eV_from_528_eV": {"r²SCAN, whole hole": "0.00 0.00 0.00 0.00 0.00 0.02 0.06 0.15 0.29 0.51 0.76 0.94 1.03 1.06 0.92 0.70 0.54 0.52 0.59 0.58 0.60 0.68 0.66 0.62 0.61 0.63 0.64 0.65 0.62 0.54 0.46 0.40 0.38 0.41 0.46 0.51 0.48 0.37 0.32 0.31 0.30", "r²SCAN, half a hole": "0.00 0.00 0.00 0.00 0.02 0.05 0.10 0.17 0.28 0.43 0.59 0.74 0.99 1.26 1.14 0.84 0.69 0.68 0.64 0.62 0.70 0.75 0.76 0.73 0.73 0.77 0.82 0.85 0.79 0.68 0.57 0.49 0.49 0.53 0.57 0.59 0.52 0.45 0.41 0.37 0.35", "LAK, whole hole": "0.00 0.00 0.00 0.00 0.00 0.02 0.07 0.16 0.31 0.54 0.77 0.94 1.03 1.03 0.88 0.66 0.51 0.50 0.56 0.55 0.58 0.65 0.63 0.59 0.59 0.61 0.62 0.64 0.62 0.54 0.46 0.40 0.38 0.41 0.46 0.51 0.45 0.35 0.31 0.30 0.29"}, "peaks_in_eV_(and_Mb)": {"r²SCAN, whole hole": "534.3 (1.06), 538.6 (0.68), 541.5 (0.65), 545.6 (0.51)", "r²SCAN, half a hole": "534.6 (1.27), 538.7 (0.76), 541.5 (0.85), 545.3 (0.59)", "LAK, whole hole": "534.3 (1.05), 538.6 (0.66), 541.6 (0.64), 545.5 (0.51)"}, "edge_eV": {"r²SCAN, whole hole": 531.88, "r²SCAN, half a hole": 531.89, "LAK, whole hole": 531.82}, "mean_energy_eV": {"r²SCAN, whole hole": 538.82, "r²SCAN, half a hole": 539.12, "LAK, whole hole": 538.77}}, "absorption_with_the_defect": {"cross-section_in_Mb_at_every_0.5_eV_from_528_eV": {"r²SCAN, whole hole": "0.00 0.00 0.00 0.00 0.00 0.00 0.00 0.00 0.01 0.03 0.09 0.19 0.34 0.51 0.65 0.75 0.83 0.90 0.88 0.78 0.90 1.27 1.41 1.30 1.17 1.04 0.97 0.85 0.71 0.58 0.46 0.40 0.39 0.36 0.32 0.29 0.30 0.31 0.31 0.31 0.30", "r²SCAN, half a hole": "0.00 0.00 0.00 0.00 0.00 0.00 0.00 0.01 0.03 0.07 0.12 0.20 0.32 0.43 0.51 0.59 0.74 0.79 0.67 0.56 0.61 0.75 0.88 1.05 1.22 1.46 1.70 1.66 1.35 0.96 0.74 0.65 0.56 0.47 0.41 0.40 0.40 0.40 0.40 0.38 0.37", "LAK, whole hole": "0.00 0.00 0.00 0.00 0.00 0.00 0.00 0.00 0.01 0.04 0.10 0.20 0.35 0.52 0.65 0.75 0.80 0.88 0.89 0.80 0.88 1.21 1.35 1.26 1.13 0.98 0.91 0.81 0.69 0.58 0.46 0.40 0.38 0.36 0.33 0.31 0.31 0.32 0.32 0.31 0.30"}, "peaks_in_eV_(and_Mb)": {"r²SCAN, whole hole": "536.6 (0.90), 538.9 (1.42)", "r²SCAN, half a hole": "536.4 (0.80), 541.2 (1.72)", "LAK, whole hole": "536.8 (0.91), 538.9 (1.35)"}, "edge_eV": {"r²SCAN, whole hole": 533.72, "r²SCAN, half a hole": 533.72, "LAK, whole hole": 533.67}, "mean_energy_eV": {"r²SCAN, whole hole": 539.69, "r²SCAN, half a hole": 540.46, "LAK, whole hole": 539.7}}, "change_from_the_perfect_film_eV": {"edge": {"r²SCAN, whole hole": 1.84, "r²SCAN, half a hole": 1.84, "LAK, whole hole": 1.86}, "mean energy": {"r²SCAN, whole hole": 0.88, "r²SCAN, half a hole": 1.34, "LAK, whole hole": 0.92}}, "run_times": ["r²SCAN ground state, with core levels and field gradients, in VASP, 2 runs (168 to 169 atoms): 738 to 1,881 s each on 16 vCPUs (AMD EPYC, Intel Xeon).", "r²SCAN single point with a core hole, and its absorption at that density, in VASP, 2 runs (168 to 169 atoms): 2,473 to 2,626 s each on 16 vCPUs (AMD EPYC).", "r²SCAN single point with half a core hole, and its absorption at that density, in VASP, 2 runs (168 to 169 atoms): 1,867 to 2,402 s each on 16 vCPUs (AMD EPYC).", "LAK single point with a core hole, and its absorption at that density, in VASP, 2 runs (168 to 169 atoms): 2,469 to 2,815 s each on 16 vCPUs (AMD EPYC).", "LAK ground state, with core levels and field gradients, in VASP, 2 runs (168 to 169 atoms): 571 to 911 s each on 16 vCPUs (AMD EPYC, Intel Xeon)."]}